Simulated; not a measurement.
{"formula": "La2MgIr3Sn4", "space_group": "P-4m2", "property": "Bader charges", "method": {"name": "r²SCAN, with Bader's analysis of the density", "program": "our DFT code", "known_error": "In our tests on over 100 crystals, our DFT code's and VASP's mean charges of an element differed by 0.01 e in the median, and by about 0.3 e at most, in perchlorates, where our DFT code's match a calculation with all the electrons."}, "notes": ["Sites are numbered by element in the order of the structure's list, and are given only where an element's atoms differ by 0.05 e or more.", "A Bader charge is not an oxidation state: in a salt it's usually smaller, and in an alloy it also counts how the atoms share the space.", "Our own script averages the atoms' charges, and gives any maximum of the density on a bond between two like atoms of a non-metal or metalloid to those atoms.", "Electrons between the atoms, as in an electride, count as an atom's unless the density has a maximum there.", "The values leave out spin–orbit coupling."], "values": {"mean_charges_e": {"La": 1.6, "Mg": 1.54, "Ir": -1.56, "Sn": -0.01}, "charges_of_unlike_sites_e": {"Sn1": 0.48, "Sn2": 0.5, "Sn3": -0.51}, "mean_basin_volumes_Å3": {"La": 22.9, "Mg": 6.5, "Ir": 27.5, "Sn": 23.2}}, "structure": {"cell": {"a": 4.499, "c": 11.241}, "sites": [["La", "2g", 0, 0.5, 0.2607], ["Mg", "1a", 0, 0, 0], ["Ir", "1b", 0.5, 0.5, 0], ["Ir", "2g", 0, 0.5, 0.627], ["Sn", "1c", 0.5, 0.5, 0.5], ["Sn", "1d", 0, 0, 0.5], ["Sn", "2g", 0, 0.5, 0.8589]], "relaxed_in": "r²SCAN", "starting_structure": "a calculated one from the Alexandria database"}, "ground_state": {"method": "r²SCAN", "program": "our DFT code", "energy_above_hull_meV_per_atom": 64, "magnetic_order": "none"}, "run_times": {"this_property": ["Our DFT code, r²SCAN single point with Bader charges (10 atoms, 384 k-points): 37 s on 4 vCPUs (AMD EPYC)."]}}